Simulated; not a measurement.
{"material": "amorphous Sn₃₉Zn₃₁Ge₃₀ oxide", "family": "amorphous oxide semiconductors", "design": {"base": "Zn", "second": "Sn", "second_percent": 39, "third": "Ge", "third_percent": 30, "fourth": null, "fourth_percent": 0}, "nominal_atomic_percent": {"Ge": 11.15, "O": 62.83, "Sn": 14.5, "Zn": 11.52}, "method": "One cell of this glass, which learned potentials quenched from the melt and DFT then relaxed. One cell's values scatter about the glass's. Springs kept the hot anions from pairing. So fast a quench leaves more disorder than a real glass has, and the composition may really crystallise or unmix. VASP then calculated the cells in r²SCAN+rVV10 at one k-point, without spin. A cell counts as relaxed if no force is over 0.15 eV/Å. A learned potential proposes how the ions follow a strain or a field, and directions in which it slides are pinned. That can leave one cell's modulus a fifth too high. The moduli are Voigt's averages, an upper bound. Neighbours are counted within 1.32 times the cation's usual distance to its three nearest anions, and their means are over the cations. The mean bond length averages each kind of bond's median. The formation energy is from the elements' crystals and molecules, whose runs had their own cutoff and k-meshes, with no correction. The electrons' responses are plain r²SCAN's. The spectrum is of independent electrons on a finer mesh, with the empty bands raised by HSE06's shift. Tauc's line is fitted where α is 30,000 to 200,000 per cm, and no gap is given where it ends well below the cells' lowest transitions. The index is at 633 nm, from ε∞ in a finite field, with that spectrum's dispersion.", "check_against_measurements": {"summary": "Against measurements on dense films and bulk glasses of oxides and oxynitrides, this method's mean error, and its root-mean-square error in a change, were: density 1% low and 5% (45 cases); Young's modulus 18% low and 21% (29 cases); index 1% high and 3% (34 cases); dielectric constant κ 3% low and 37% (76 cases); Tauc gap 13% low and 23% (31 cases, and 1 with no value). Over amorphous materials of all sorts, they were 1% high and 2% for 50 bond lengths, and 1% high and 13% for 53 coordination numbers. No formation energy or thermal conductivity was compared.", "properties": {"density": {"bar": "met", "least_change_taken_as_resolved": "12%"}, "Young's modulus": {"bar": "missed, with an error in a change of 21% (23% among films), against a bar of 11% and 64% for predicting no change", "least_change_taken_as_resolved": "26%"}, "refractive index": {"bar": "missed, with an error in a change of 4.1% among films, against a bar of 3.5% and 19% for predicting no change", "least_change_taken_as_resolved": "7%"}, "dielectric constant κ": {"bar": "missed, with an error in a change of 37% (45% among films), against a bar of 15% and 90% for predicting no change", "least_change_taken_as_resolved": "57%"}, "mean bond length": {"bar": "missed, with an error in a change of 2.7% among films, against a bar of 2% and 22% for predicting no change", "least_change_taken_as_resolved": "4%"}, "mean coordination number": {"bar": "missed, with an error in a change of 13% (15% among films), against a bar of 10% and 69% for predicting no change", "least_change_taken_as_resolved": "17%"}}}, "atoms_in_the_cell": {"Ge": 11, "O": 61, "Sn": 14, "Zn": 11}, "density_g_per_cm3": 5.529, "youngs_modulus_gpa": 85.54, "mean_coordination": 4.972, "mean_bond_length_angstrom": 1.97, "formation_energy_ev_per_atom": -1.697, "bulk_modulus_gpa": 92.212, "shear_modulus_gpa": 31.79, "failures": [], "structure_from_the_learned_potential": {"cubic_cell_side_angstrom": 10.834, "positions_angstrom": {"Ge": [[5.767, 2.964, 2.772], [10.135, 0.794, 2.915], [5.612, 2.039, 8.677], [2.389, 3.285, 1.326], [10.066, 0.928, 6.021], [1.478, 6.21, 4.762], [5.858, 6.356, 9.234], [10.405, 3.824, 10.807], [5.473, 9.859, 4.504], [8.75, 10.603, 0.55], [8.341, 4.991, 2.346]], "O": [[1.594, 3.939, 2.744], [6.663, 4.428, 2.114], [2.276, 6.039, 8.713], [2.442, 10.099, 1.066], [7.406, 5.979, 8.426], [5.793, 0.476, 5.344], [7.095, 9.246, 4.36], [0.784, 7.077, 1.68], [7.568, 9.591, 1.342], [6.133, 6.424, 0.172], [0.701, 4.664, 5.223], [4.634, 9.867, 2.926], [3.35, 1.665, 4.026], [9.14, 4.106, 1.108], [9.227, 1.201, 1.463], [8.393, 1.246, 6.622], [1.279, 8.105, 10.111], [0.206, 5.375, 10.268], [8.217, 6.932, 5.773], [4.185, 2.068, 9.663], [7.797, 8.21, 9.737], [1.801, 0.404, 9.366], [9.763, 3.353, 9.211], [4.363, 8.638, 5.169], [10.004, 10.063, 5.582], [1.934, 9.108, 3.389], [5.861, 0.418, 8.089], [0.721, 1.939, 5.887], [3.321, 0.89, 6.804], [8.225, 6.736, 2.354], [4.815, 4.978, 9.216], [3.022, 4.73, 0.463], [10.272, 8.691, 8.056], [6.249, 1.537, 2.017], [7.391, 9.134, 7.352], [5.15, 3.074, 7.284], [10.738, 6.995, 4.502], [10.265, 9.841, 0.062], [5.427, 6.981, 3.03], [8.805, 4.464, 3.931], [8.785, 3.952, 6.491], [10.293, 6.16, 7.475], [10.616, 0.865, 7.861], [5.125, 10.211, 10.628], [3.18, 1.72, 1.292], [2.857, 6.241, 3.767], [7.14, 2.74, 9.138], [4.296, 3.876, 2.403], [1.98, 7.073, 6.223], [0.91, 2.8, 0.37], [5.246, 7.948, 8.633], [6.06, 2.995, 4.528], [2.587, 8.96, 7.827], [1.929, 3.477, 8.195], [10.298, 9.846, 2.707], [4.582, 6.026, 6.688], [3.159, 3.643, 5.735], [3.543, 7.183, 1.187], [9.312, 1.483, 4.315], [0.932, 1.315, 3.177], [8.077, 0.186, 9.817]], "Sn": [[1.762, 1.548, 7.72], [8.57, 7.578, 7.791], [1.11, 7.597, 8.079], [0.812, 8.987, 1.297], [3.6, 7.981, 3.117], [4.851, 5.635, 1.561], [6.511, 9.702, 9.129], [3.899, 7.823, 6.956], [1.741, 2.911, 4.408], [3.597, 4.571, 7.633], [3.387, 0.448, 10.552], [9.593, 5.496, 5.517], [1.873, 6.365, 0.11], [4.499, 2.023, 5.639]], "Zn": [[5.894, 10.588, 1.555], [0.385, 4.639, 8.359], [8.019, 4.171, 8.226], [7.88, 10.249, 5.89], [8.743, 1.613, 8.619], [7.609, 7.683, 0.769], [7.922, 2.793, 5.165], [2.652, 0.269, 2.824], [0.145, 8.937, 4.368], [7.196, 7.339, 4.027], [0.112, 10.192, 9.125]]}}, "structure_relaxed_by_dft": {"cubic_cell_side_angstrom": 10.767, "positions_angstrom": {"Ge": [[5.793, 2.957, 2.728], [10.051, 0.799, 2.922], [5.494, 2.103, 8.655], [2.521, 3.251, 1.343], [9.986, 0.965, 6.042], [1.561, 6.071, 4.75], [5.647, 6.279, 8.95], [10.457, 3.723, 0.045], [5.441, 9.793, 4.474], [8.662, 10.529, 0.553], [8.339, 4.956, 2.313]], "O": [[1.643, 3.896, 2.715], [6.696, 4.363, 1.948], [2.442, 6.129, 8.788], [2.372, 10.022, 1.087], [7.311, 5.992, 8.315], [5.763, 0.476, 5.32], [7.068, 9.213, 4.272], [0.784, 7.012, 1.674], [7.496, 9.49, 1.339], [6.051, 6.407, 10.765], [0.626, 4.574, 5.065], [4.582, 9.81, 2.905], [3.352, 1.675, 4.011], [9.428, 3.975, 1.415], [9.182, 1.199, 1.443], [8.304, 1.302, 6.622], [1.202, 8.077, 9.996], [0.239, 5.28, 10.181], [8.191, 6.948, 5.705], [3.976, 2.067, 9.518], [7.785, 8.248, 9.616], [1.809, 0.284, 9.273], [9.643, 3.248, 9.295], [4.378, 8.521, 5.133], [9.895, 10.049, 5.551], [1.951, 9.045, 3.433], [5.779, 0.489, 8.052], [0.733, 1.925, 5.884], [3.302, 0.92, 6.741], [8.234, 6.701, 2.235], [4.754, 4.79, 9.208], [3.046, 4.725, 0.461], [10.174, 8.603, 7.911], [6.328, 1.493, 2.085], [7.208, 9.111, 7.241], [5.144, 3.116, 7.216], [0.054, 7.017, 4.674], [10.163, 9.767, 0.048], [5.433, 6.928, 2.912], [8.587, 4.542, 3.989], [8.824, 3.945, 6.546], [10.262, 6.078, 7.449], [10.536, 0.862, 7.855], [5.068, 10.186, 10.574], [3.307, 1.666, 1.339], [2.902, 6.184, 3.708], [7.015, 2.78, 9.188], [4.322, 3.86, 2.338], [2.212, 6.482, 6.351], [1.075, 2.709, 0.333], [5.082, 8.03, 8.64], [6.041, 3.035, 4.494], [2.289, 8.884, 7.407], [1.812, 3.5, 8.117], [10.216, 9.777, 2.728], [4.809, 6.088, 7.027], [3.149, 3.711, 5.69], [3.525, 7.191, 1.109], [9.257, 1.552, 4.311], [0.931, 1.291, 3.169], [7.949, 0.219, 9.784]], "Sn": [[1.764, 1.538, 7.721], [8.437, 7.603, 7.703], [1.042, 7.422, 8.01], [0.743, 8.922, 1.297], [3.592, 7.923, 3.031], [4.853, 5.61, 1.406], [6.417, 9.686, 9.059], [3.854, 7.825, 6.934], [1.718, 2.865, 4.381], [3.483, 4.602, 7.589], [3.324, 0.434, 10.518], [9.553, 5.5, 5.495], [1.87, 6.34, 0.077], [4.501, 2.06, 5.605]], "Zn": [[5.854, 10.532, 1.554], [0.117, 4.415, 8.238], [7.806, 4.158, 8.162], [7.779, 10.265, 5.826], [8.629, 1.624, 8.622], [7.514, 7.603, 0.656], [7.884, 2.844, 5.163], [2.644, 0.229, 2.862], [0.206, 8.947, 4.426], [7.203, 7.322, 3.902], [0.117, 10.037, 9.035]]}}, "run_times": ["melt and quench on the learned potential PET-MAD-S 1.6 (with VASP's single points, to correct its pressure), 6 runs (97 to 102 atoms): 2,384 to 4,481 s each on 16 vCPUs (AMD EPYC, Intel Xeon).", "r²SCAN+rVV10 relaxation in VASP, 6 runs (97 to 102 atoms): 854 to 3,527 s each on 16 vCPUs (AMD EPYC, Intel Xeon).", "r²SCAN response to a field in VASP, 4 runs (97 to 102 atoms): 2,349 to 3,672 s each on 16 vCPUs (AMD EPYC).", "r²SCAN+rVV10 force constants in VASP, 4 runs (97 to 102 atoms): 1,903 to 2,156 s each on 16 vCPUs (AMD EPYC).", "r²SCAN+rVV10 elastic constants in VASP, 6 runs (97 to 102 atoms): 2,982 to 7,794 s each on 16 vCPUs (AMD EPYC).", "HSE06 levels in VASP, 4 runs (97 to 102 atoms): 346 to 405 s each on 16 vCPUs (AMD EPYC).", "r²SCAN optical spectrum in VASP, 4 runs (97 to 102 atoms): 1,332 to 2,762 s each on 16 vCPUs (AMD EPYC)."]}